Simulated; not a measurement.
{"material": "AlN with Mg on 25% of the cation sites and Zr on 25% of the cation sites, with the dopants in quasi-random arrangement 4, stress-free", "wanted": "its permittivity, stiffness and piezoelectric constants", "series": ["AlN with 12 Mg on cation sites and 12 Zr on cation sites, in a cell of 48 formula units, stress-free: the dopants' arrangement changes", "AlN with n Mg on cation sites and n Zr on cation sites, in a cell of 48 formula units, with the dopants in quasi-random arrangement 4, stress-free: the number n changes"], "method": "Plane-wave PAW DFT in our DFT code, at 0 K, in a neutral periodic cell of 48 formula units, Al24Mg12Zr12N48, with a smooth cutoff centred at 570 eV (510 in HSE06). Structures were searched with the learned potential PET-MAD, and relaxed on the forces of r²SCAN+rVV10. The cations are in one fixed quasi-random arrangement. The cell's a and c are relaxed, and it keeps its hexagonal shape. Values in r²SCAN, PBEsol, LDA and HSE06 are each relaxed again in that functional, on its own lattice. Gaps are between the last filled and the first empty level on four k-points that include Γ, after a search for lower electronic states. Optical permittivities and Born charges are by perturbation theory, on k-points that our DFT code refines. The ions' harmonic response, the stiffness and the Berry phases are by finite differences on the k-point (¼, ¼, ¼), and in HSE06 on those four points.", "definitions": "Permittivities are relative and at fixed strain, stiffnesses are at fixed field, and piezoelectric constants are the proper ones. All are those of one domain, with no part from moving walls, hopping defects or a change of phase. Axis 3 is c, from a cation to the anion that it bonds along c, and the tensors are averaged about it. d33f = e33/C33 and e31f = e31 − e33·C13/C33 are a clamped film's, kt² = e33²/(e33² + ε₀·ε33·C33), and the sound speed is the longitudinal one at open circuit. The effective polar frequency is that at which one vibration with all the Born charges' strength would give the ions' part of the permittivity. The shifts are means along axis 3, for a field or a strain along it, and linearity is tested only there. Coordinations are Hoppe's effective ones.", "known_errors": ["Mean errors of r²SCAN+rVV10 against measurements at room temperature, with marks that were set beforehand: undoped wurtzites' stiffness, 5% on 15 values (mark 10%); undoped wurtzites' piezoelectric constants, 17% on 6 values (mark 20%); undoped wurtzites' static permittivity, 8% on 5 values (mark 15%); AlScN's stiffness, 5% on 14 values (mark 10%) and 8% on 6 changes with doping (mark 50%); AlScN's piezoelectric constants e, 10% on 11 values (mark 20%) and 22% on 2 changes with doping (mark 50%); AlScN's piezoelectric constants d, 13% on 7 values (mark 30%); d33 in wurtzite alloys other than AlScN, 57% on 4 values (mark 30%), which misses; their gain in d33, 37% on 6 changes with doping (mark 50%); AlN alloys' coupling, 36% on 7 values (mark 30%) and 65% on 2 changes with doping (mark 50%), which misses; AlN alloys' sound speed, 6% on 5 values (mark 7%) and 20% on 3 changes with doping (mark 50%); AlN alloys' static permittivity, 19% on 8 values (mark 20%); wurtzites' optical permittivity, 12% on 11 values (mark 10%) and 37% on 5 changes with doping (mark 50%), which misses.", "For AlN and its alloys alone, the sizes were off by these amounts: static permittivity −35 to +15% (9 values); constants e −13 to +24% (14 values); constants d −22 to +28% (9 values); coupling −4 to +94% (7 values); stiffness −16 to +14% (19 values); optical permittivity −6 to −3% (3 values).", "Most alloys' measured values are films' or resonators', and laboratories differ by up to about half, so that error may not all be the method's. Strained films, GaN's piezoelectric constants and hosts other than AlN, GaN and ZnO weren't checked against measurements.", "Against denser k-meshes, in three alloys, the semilocal permittivities, stiffnesses and e33 moved by 0.2% at most, and the shears' e by under 2%.", "In 8 polar cells VASP, along our DFT code's patterns of shifts, differed on average by 12.6% in the ions' part of ε33, 1.2% in e33 and 0.3% in C33.", "In 12 nitride alloys, the standard deviation between two or three quasi-random arrangements was 0 to 8% in e33, 1 to 12% in d33f and 0 to 5% in ε33."], "phases": {"wurtzite": {"static_permittivity_33": {"r²SCAN+rVV10": 14.31, "r²SCAN": 14.25, "PBEsol": 15.55, "LDA": 15.37, "HSE06": 14.25}, "static_permittivity_11": {"r²SCAN+rVV10": 9.98, "r²SCAN": 10.01, "PBEsol": 10.59, "LDA": 10.39, "HSE06": 9.82}, "optical_permittivity_33": {"r²SCAN+rVV10": 5.46, "r²SCAN": 5.42, "PBEsol": 6.04, "LDA": 5.98, "HSE06": 5.18}, "optical_permittivity_11": {"r²SCAN+rVV10": 5.21, "r²SCAN": 5.18, "PBEsol": 5.71, "LDA": 5.67, "HSE06": 4.95}, "e33_C_per_m2": {"r²SCAN+rVV10": 2.79, "r²SCAN": 2.69, "PBEsol": 3.0, "LDA": 3.16, "HSE06": 2.82}, "e31_C_per_m2": {"r²SCAN+rVV10": -0.7, "r²SCAN": -0.66, "PBEsol": -0.73, "LDA": -0.78, "HSE06": -0.67}, "e15_C_per_m2": {"r²SCAN+rVV10": -0.28, "r²SCAN": -0.27, "PBEsol": -0.28, "LDA": -0.29, "HSE06": -0.26}, "d33_pm_per_V": {"r²SCAN+rVV10": 32.4, "r²SCAN": 29.1, "PBEsol": 47.0, "LDA": 53.3, "HSE06": 33.1}, "d31_pm_per_V": {"r²SCAN+rVV10": -11.6, "r²SCAN": -10.4, "PBEsol": -16.7, "LDA": -18.9, "HSE06": -11.7}, "d15_pm_per_V": {"r²SCAN+rVV10": -3.1, "r²SCAN": -3.0, "PBEsol": -3.3, "LDA": -3.2, "HSE06": -2.8}, "d33f_pm_per_V": {"r²SCAN+rVV10": 15.88, "r²SCAN": 14.99, "PBEsol": 19.82, "LDA": 20.67, "HSE06": 16.34}, "e31f_C_per_m2": {"r²SCAN+rVV10": -2.69, "r²SCAN": -2.48, "PBEsol": -3.17, "LDA": -3.51, "HSE06": -2.7}, "thickness_coupling_kt2_percent": {"r²SCAN+rVV10": 25.9, "r²SCAN": 24.2, "PBEsol": 30.1, "LDA": 32.5, "HSE06": 26.8}, "C33_GPa": {"r²SCAN+rVV10": 176, "r²SCAN": 179, "PBEsol": 151, "LDA": 153, "HSE06": 173}, "C11_GPa": {"r²SCAN+rVV10": 271, "r²SCAN": 270, "PBEsol": 256, "LDA": 268, "HSE06": 273}, "C12_GPa": {"r²SCAN+rVV10": 139, "r²SCAN": 134, "PBEsol": 136, "LDA": 146, "HSE06": 137}, "C13_GPa": {"r²SCAN+rVV10": 125, "r²SCAN": 122, "PBEsol": 123, "LDA": 132, "HSE06": 124}, "C44_GPa": {"r²SCAN+rVV10": 91, "r²SCAN": 91, "PBEsol": 86, "LDA": 91, "HSE06": 94}, "sound_speed_along_c_km_per_s": {"r²SCAN+rVV10": 7.81, "r²SCAN": 7.82, "PBEsol": 7.46, "LDA": 7.54, "HSE06": 7.79}, "gap_eV": {"r²SCAN+rVV10": 1.86, "r²SCAN": 1.91, "PBEsol": 1.49, "LDA": 1.41, "HSE06": 2.73}, "lattice_constants_A": {"r²SCAN+rVV10": [3.321, 5.038], "r²SCAN": [3.323, 5.059], "PBEsol": [3.331, 5.01], "LDA": [3.309, 4.951], "HSE06": [3.323, 5.032]}, "what_explains_them_in_r²SCAN+rVV10": {"c_over_a": 1.517, "mean_u": 0.3977, "least_and_most_buckling_of_a_column_A": [0.37, 0.66], "volume_per_cation_site_A3": 24.06, "density_g_per_cm3": 3.891, "by_element": {"Al": {"coordination": 3.9, "bond_A": 1.908, "bader_charge_e": 2.49, "born_charge_11_33_e": [2.64, 2.78], "shift_against_N_pm_per_MV_per_cm": 0.28, "shift_against_N_pm_per_percent_of_strain": 1.09}, "Zr": {"coordination": 4.0, "bond_A": 2.069, "bader_charge_e": 2.28, "born_charge_11_33_e": [3.8, 4.23], "shift_against_N_pm_per_MV_per_cm": 0.52, "shift_against_N_pm_per_percent_of_strain": 2.37}, "Mg": {"coordination": 3.9, "bond_A": 2.078, "bader_charge_e": 1.7, "born_charge_11_33_e": [1.91, 2.04], "shift_against_N_pm_per_MV_per_cm": 0.41, "shift_against_N_pm_per_percent_of_strain": 1.8}, "N": {"coordination": 3.8, "bond_A": 1.975, "bader_charge_e": -2.24, "born_charge_11_33_e": [-2.75, -2.96]}}, "largest_shear_stress_that_the_held_shape_leaves_GPa": 0.6, "effective_polar_frequency_11_33_per_cm": [578, 453], "ions'_part_of_the_permittivity_33": {"linear": 8.86, "between fields of ±1 MV/cm": 8.84}, "with_the_ions_clamped": {"e33_C_per_m2": -0.48, "C33_GPa": 350}, "ions'_part_of_e33_C_per_m2": {"linear": 3.27, "between strains of ±0.5%": 3.28}}}}, "changes": {"from": "AlN with Mg on 25% of the cation sites and Zr on 25% of the cation sites, stress-free", "the wurtzite phase's static permittivity along c": {"r²SCAN+rVV10": -1.61, "r²SCAN": -1.51, "PBEsol": -2.09, "LDA": -2.25, "HSE06": -1.8, "methods_agree_on_the_sign": "yes"}, "the wurtzite phase's e33, in C/m²": {"r²SCAN+rVV10": -0.41, "r²SCAN": -0.41, "PBEsol": -0.47, "LDA": -0.45, "HSE06": -0.45, "methods_agree_on_the_sign": "yes"}, "the wurtzite phase's d33 with its plane clamped, in pm/V": {"r²SCAN+rVV10": -3.59, "r²SCAN": -3.72, "PBEsol": -4.83, "LDA": -3.69, "HSE06": -4.22, "methods_agree_on_the_sign": "yes"}, "the wurtzite phase's thickness coupling kt², in %": {"r²SCAN+rVV10": -4.8, "r²SCAN": -5.1, "PBEsol": -5.3, "LDA": -3.5, "HSE06": -5.3, "methods_agree_on_the_sign": "yes"}, "the wurtzite phase's C33, in GPa": {"r²SCAN+rVV10": 12, "r²SCAN": 13, "PBEsol": 10, "LDA": 5, "HSE06": 14, "methods_agree_on_the_sign": "yes"}}, "r²SCAN+rVV10_structure_of_the_wurtzite_phase": {"cell_A": [[9.963, 0.0, 0.0], [0.0, 11.504, 0.0], [0.0, 0.0, 10.076]], "fractional_positions": {"Al": "0.0003 0.9950 0.9990; 0.0045 0.1621 0.2609; 0.1674 0.4268 0.2732; 0.9969 0.9980 0.5049; 0.0050 0.1567 0.7456; 0.1596 0.7531 0.0047; 0.0056 0.6694 0.2546; 0.1656 0.9146 0.2498; 0.0003 0.6791 0.7529; 0.1531 0.9093 0.7542; 0.4886 0.2535 0.5060; 0.3255 0.1593 0.7527; 0.5053 0.7468 0.0040; 0.3339 0.6694 0.2551; 0.3362 0.5075 0.4983; 0.5049 0.7385 0.5051; 0.5037 0.9013 0.7588; 0.6686 0.9895 0.0018; 0.8421 0.2502 0.5117; 0.8376 0.4331 0.7575; 0.8360 0.7471 0.9944; 0.8356 0.7434 0.5066; 0.6730 0.6769 0.7518; 0.8404 0.9086 0.7605", "Zr": "0.1641 0.2541 0.0026; 0.1598 0.4183 0.7175; 0.3322 0.9908 0.9948; 0.3260 0.9933 0.5037; 0.5057 0.4269 0.7291; 0.3331 0.5139 0.9993; 0.8333 0.2455 0.9828; 0.6641 0.1676 0.2588; 0.8435 0.4177 0.2469; 0.6658 0.9802 0.4982; 0.6636 0.1601 0.7365; 0.8459 0.9076 0.2378", "Mg": "0.1638 0.2458 0.4893; 0.0023 0.5154 0.9973; 0.9934 0.5101 0.4946; 0.1596 0.7466 0.4948; 0.4992 0.2558 0.0011; 0.3306 0.1664 0.2543; 0.4976 0.4220 0.2656; 0.4904 0.8998 0.2427; 0.3270 0.6861 0.7436; 0.6689 0.5115 0.0007; 0.6652 0.6675 0.2518; 0.6748 0.5074 0.4921", "N": "0.0151 0.0076 0.1864; 0.1512 0.2614 0.2118; 0.9813 0.1543 0.4472; 0.1761 0.4243 0.4657; 0.9934 0.9978 0.6963; 0.1641 0.2324 0.7051; 0.0039 0.1500 0.9351; 0.1676 0.4193 0.9320; 0.0181 0.5108 0.2072; 0.1650 0.7546 0.1985; 0.9841 0.6754 0.4357; 0.1499 0.9270 0.4361; 0.9896 0.5156 0.7061; 0.1500 0.7614 0.6957; 0.0009 0.6844 0.9403; 0.1503 0.9127 0.9427; 0.3205 0.9933 0.1950; 0.5040 0.2490 0.2038; 0.3447 0.1621 0.4578; 0.4923 0.4129 0.4813; 0.3327 0.9915 0.7196; 0.4839 0.2398 0.6992; 0.3308 0.1648 0.9424; 0.4981 0.4240 0.9363; 0.3194 0.5052 0.2053; 0.4883 0.7355 0.1847; 0.3467 0.6636 0.4442; 0.4936 0.9011 0.4487; 0.3309 0.5131 0.6939; 0.5127 0.7533 0.6931; 0.3291 0.6888 0.9507; 0.5152 0.9091 0.9462; 0.6658 0.9944 0.1958; 0.8468 0.2354 0.1882; 0.6642 0.1674 0.4792; 0.8364 0.3977 0.4486; 0.6696 0.9815 0.7043; 0.8458 0.2549 0.7085; 0.6618 0.1478 0.9426; 0.8386 0.4150 0.9449; 0.6735 0.4955 0.2064; 0.8492 0.7430 0.1802; 0.6716 0.6850 0.4553; 0.8459 0.9095 0.4459; 0.6836 0.5136 0.7068; 0.8365 0.7559 0.6987; 0.6704 0.6843 0.9401; 0.8355 0.9186 0.9541"}}, "run_times": ["one phase's search with PET-MAD, and its r²SCAN+rVV10 relaxations in our DFT code, 2 runs (96 atoms): 241 to 388 s each on 8 vCPUs (Intel Xeon).", "r²SCAN+rVV10 relaxations and responses to fields and strains, for 1 phase, in our DFT code (96 atoms): 720 s on 16 vCPUs (AMD EPYC).", "the phases relaxed again in r²SCAN, in our DFT code, with steps from PET-MAD (96 atoms): 95 s on 8 vCPUs (Intel Xeon).", "r²SCAN relaxations and responses to fields and strains, for 1 phase, in our DFT code (96 atoms): 641 s on 16 vCPUs (Intel Xeon).", "the phases relaxed again in PBEsol, in our DFT code, with steps from PET-MAD (96 atoms): 37 s on 8 vCPUs (AMD EPYC).", "PBEsol relaxations and responses to fields and strains, for 1 phase, in our DFT code (96 atoms): 348 s on 16 vCPUs (AMD EPYC).", "the phases relaxed again in LDA, in our DFT code, with steps from PET-MAD (96 atoms): 38 s on 8 vCPUs (AMD EPYC).", "LDA relaxations and responses to fields and strains, for 1 phase, in our DFT code (96 atoms): 435 s on 16 vCPUs (Intel Xeon).", "HSE06 relaxations and responses to fields and strains, for 1 phase, in our DFT code (96 atoms): 3,862 s on 16 vCPUs (AMD EPYC)."]}